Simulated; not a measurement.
{"formula": "YAu3Al7", "space_group": "R-3c", "property": "electric field gradients and quadrupole couplings", "method": {"name": "r²SCAN", "program": "dft", "known_error": "These runs use's own PAW data, which differ from the ground state's."}, "notes": ["The gradients are for atoms at rest. Vzz is the tensor's principal value of largest size. A coupling is the size of eQVzz/h, for the isotope's tabulated quadrupole moment Q (Stone, IAEA, INDC(NDS)-0833, 2021). A site's number counts its element's sites in the structure's order.", "Spin–orbit coupling is left out, which can move the gradients at and beside Au. In our tests it moved some heavy elements' by next to nothing, and Bi's in Bi₂Se₃ by over half."], "caution": "Some of these results are doubtful; see the notes after them.", "structure": {"cell": {"a": 8.054, "c": 20.966}, "sites": [["Y", "6b", 0, 0, 0], ["Au", "18e", 0.3251, 0, 0.25], ["Al", "6a", 0, 0, 0.25], ["Al", "36f", 0.0099, 0.2049, 0.1372]], "relaxed_in": "r²SCAN", "starting_structure": "a calculated one from the Alexandria database"}, "values": {"sites": {"Y": {"Vzz_1e21_V_per_m2": 1.69, "asymmetry": 0.0}, "Au": {"Vzz_1e21_V_per_m2": -6.07, "asymmetry": 0.83, "Vzz_axis": "along c", "isotope": "197Au", "quadrupole_coupling_size_MHz": 80.3, "highest_NQR_line_MHz": 44.5}, "Al1": {"Vzz_1e21_V_per_m2": -0.63, "asymmetry": 0.0, "isotope": "27Al", "quadrupole_coupling_size_MHz": 2.22, "highest_NQR_line_MHz": 0.666}, "Al2": {"Vzz_1e21_V_per_m2": 2.23, "asymmetry": 0.54, "isotope": "27Al", "quadrupole_coupling_size_MHz": 7.92, "highest_NQR_line_MHz": 2.26}}}, "ground_state": {"method": "r²SCAN", "program": "dft", "energy_above_hull_meV_per_atom": 0, "magnetic_order": "none"}, "notes_on_the_results": {"notes": ["At Au, a coarser mesh of k-points changes the gradient by 8%.", "By Löwdin's projections in the DFT code, Au's d orbitals hold 9.49 electrons, and dxy + dx²−y² − (dxz + dyz)/2 − dz² is +0.01, with z along the axis of Vzz. These counts move charge from anions to cations, so they compare only between sites with like neighbours, and to about 0.03 electron. A positive imbalance makes Vzz more positive, but uneven p orbitals, which aren't counted, often outweigh it.", "The gradient at Au is less sure than the known error says. Those of linear gold(I) were 11 to 38% too small, and those of square-planar gold(III) up to 1.9 mm/s off, most of all where the measured one is near zero.", "At Y, Al1 and Al2, a coarser mesh of k-points may change the gradient by up to a quarter, or by 0.04 × 10²¹ V/m² where it is small.", "Where the asymmetry is near 1, Vzz's sign and axis say little."]}, "run_times": {"this_property": ["r²SCAN single point with electric field gradients (22 atoms, 8×8×8 k-mesh): 80 s on 4 vCPUs (Intel Xeon).", "r²SCAN single point with electric field gradients on a coarser k-mesh as a check (22 atoms, 6×6×6 k-mesh): 52 s on 4 vCPUs (Intel Xeon).", "r²SCAN single point (22 atoms, 6×6×6 k-mesh): 16 s on 16 vCPUs (AMD EPYC).", "Together these used 13 vCPU-minutes."]}}